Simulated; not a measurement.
{"formula": "LiCaAl3N4", "space_group": "I4_1/a", "property": "band gap under pressure", "method": {"name": "r²SCAN, from cells of slightly less and more volume with the shape and atoms relaxed, at 0 K", "program": "dft", "known_error": "In our tests of r²SCAN on nine mostly stiff crystals without moments, the gap's dE/d ln V was on average 1.0 eV from the measured one and its dE/dP 7 meV per GPa, though a soft crystal's error per GPa can be many times that."}, "notes": ["The remaining notes are on the crystal's structure and ground state.", "The gap in r²SCAN is typically 20 to 30% too narrow, by our tests."], "caution": "Some of these results are doubtful; see the notes after them.", "structure": {"origin_choice": 2, "cell": {"a": 11.144, "c": 12.831}, "sites": [["Li", "16f", 0.0154, 0.1042, 0.3158], ["Ca", "16f", 0.2327, 0.4941, 0.8157], ["Al", "16f", 0.0209, 0.0899, 0.0592], ["Al", "16f", 0.0223, 0.0854, 0.5662], ["Al", "16f", 0.0334, 0.0796, 0.8086], ["N", "16f", 0.0603, 0.4202, 0.9314], ["N", "16f", 0.0654, 0.4072, 0.6908], ["N", "16f", 0.0789, 0.4134, 0.1779], ["N", "16f", 0.0841, 0.4255, 0.4506]], "relaxed_in": "r²SCAN", "starting_structure": "a measured one from the Crystallography Open Database"}, "values": {"gap_slope_with_pressure_meV_per_GPa": null, "gap_slope_with_log_volume_eV": null, "least_direct_gap_slope_with_log_volume_eV": null, "hydrostatic_bulk_modulus_GPa": 131}, "ground_state": {"method": "r²SCAN", "program": "dft", "energy_above_hull_meV_per_atom": 11, "band_gap_eV": 3.56, "magnetic_order": "none"}, "notes_on_the_results": {"notes": ["With 2% less and more volume (steps of 0.02 in ln V), and the shape and atoms relaxed, the pressure changes by +2.81 and −2.45 GPa, which is a bulk modulus of 131 GPa. Each 1% of volume changes a by 0.32% and c by 0.35%.", "The r²SCAN gap changes by −2 meV when squeezed and by +23 meV when stretched. Those make no single slope. The squeezed side alone gives a dE/d ln V of 0.11 eV and the stretched side 1.16, and neither counts as a result.", "The least direct gap changes by +5 meV when squeezed and by +8 meV when stretched. Those make no single slope. The squeezed side alone gives a dE/d ln V of −0.25 eV and the stretched side 0.41, and neither counts as a result."]}, "run_times": {"this_property": ["r²SCAN relaxation in a fixed cell, 5 runs (72 atoms, 4×4×4 k-mesh): from 20 s (2 steps) to 92 s (6 steps) on 16 vCPUs, summing to 3.9 min.", "r²SCAN single point with band energies, 3 runs (72 atoms, 16 k-points, bands at 31 k-points): 17 to 40 s each on 16 vCPUs, summing to 78 s.", "Together these used 83 vCPU-minutes."]}}